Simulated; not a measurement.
{"material": "a (100) superlattice of anatase TiO₂ and GeO₂, with 3 and 1 planes of cations in turn, stress-free", "wanted": "its energy against competing phases", "series": ["a (hkl) superlattice of anatase TiO₂ and GeO₂, with 3 and 1 planes of cations in turn, stress-free: the layers' plane changes", "a (100) superlattice of anatase TiO₂ and GeO₂, stress-free: the number of planes of each changes", "a (100) superlattice of anatase TiO₂ and another oxide, with 3 and 1 planes of cations in turn, stress-free: that oxide changes"], "method": "Plane-wave PAW DFT in VASP 6.6.1 (a patched build, r10), at 0 K and without spin, in a neutral periodic cell, Ti₁₂Ge₄O₃₂. It has a cutoff of 600 eV, mostly the GW potentials, a correction for Pulay stress, and 4 k-points, moved a quarter of a step off Γ. The learned potential PET-MAD searched for distortions from 34 shaken starts, and PBEsol relaxed its lowest minimum. Each functional relaxed the atoms and the lattice itself, and went on downhill wherever a vibration at Γ was unstable, alone or with a strain, whose stiffness was taken from the learned potential. So only distortions with this cell's period were tried. Each other phase has its own search and relaxations, in a cell and on a k-mesh of its own. HSE06's energies are for the r²SCAN+rVV10 structures, as PBEsol's on a fine k-mesh plus the hybrid's change from it on a coarse one.", "definitions": "A formula unit is that of the undoped host, TiO₂, with its share of any added or missing atoms. Energies have no zero-point or thermal part, and no surfaces. A cell's framework is the bonds of the cations on Ti's sites, up to 1.3 times each one's mean length. The cell counts as its phase while it keeps most of the ideal framework's bonds, gains few others, and keeps roughly its shape, so it may be tilted, distorted, or rebuilt around a dopant. Coordinations are Hoppe's effective ones. Other compounds of these elements, which weren't tried, may lie lower.", "known_errors": ["Against measurements, where the first method is judged by marks that were set beforehand.", "The enthalpy from undoped rutile to anatase, brookite and α-PbO₂-type TiO₂, in r²SCAN+rVV10, PBEsol, the LDA and HSE06: 3 changes are off by 169%, 287%, 240% and 305% of their mean size (mark 50%); the sign is right in 0, 0, 0 and 0 of 3 (mark 100%). That misses.", "No superlattice has a check against measurements.", "No energy of splitting has a check against measurements.", "In four cases, finer k-meshes moved these energies by up to 1.5 meV per formula unit (6% of that difference), and HSE06's by up to 4 meV (1% of that one).", "The learned potential slightly favours polar forms. Of the first 135 cells that were searched again from another seed, two ended lower, by 1 and 4 meV per formula unit. "], "a_formula_unit_could_split_into": {"anatase TiO₂": 0.75, "rutile GeO₂": 0.25}, "its energy over the compounds into which it could split, in meV per formula unit": {"r²SCAN+rVV10": 96.8, "PBEsol": 69.8, "LDA": 84.3, "HSE06": 74.3, "methods_agree_on_the_sign": "yes"}, "each_phase_in_r²SCAN+rVV10": {"anatase": {"space_group": "Pmma", "a_b_c_A": [3.735, 3.768, 9.46], "volume_per_formula_unit_A3": 33.29, "mean_bond_A_and_coordination": {"Ti": [1.941, 6.0], "Ge": [1.9, 6.0]}, "framework's_bonds": {"ideal": 96, "lost": 0, "new": 0}, "largest_shift_from_an_ideal_site_A": 0.11, "HSE06_gap_eV": 3.75}, "anatase TiO₂": {"space_group": "I4_1/amd", "a_b_c_A": [3.775, 3.775, 9.528], "volume_per_formula_unit_A3": 33.94, "mean_bond_A_and_coordination": {"Ti": [1.945, 6.0]}, "framework's_bonds": {"ideal": 48, "lost": 0, "new": 0}, "largest_shift_from_an_ideal_site_A": 0.0, "HSE06_gap_eV": 3.69}, "rutile GeO₂": {"space_group": "P4_2/mnm", "a_b_c_A": [4.404, 4.404, 2.875], "volume_per_formula_unit_A3": 27.87, "mean_bond_A_and_coordination": {"Ge": [1.887, 6.0]}, "framework's_bonds": {"ideal": 48, "lost": 0, "new": 0}, "largest_shift_from_an_ideal_site_A": 0.0, "HSE06_gap_eV": 3.77}}, "run_times": ["a search with the learned potential PET-MAD, 3 runs (24 to 48 atoms): 45 to 182 s each on 16 vCPUs (AMD EPYC).", "PBEsol relaxation in VASP, 2 runs (48 atoms): 245 to 455 s each on 32 vCPUs (AMD EPYC, Intel Xeon).", "PBEsol forces on displaced atoms in VASP, 2 runs (48 atoms): 1,244 to 1,766 s each on 32 vCPUs (AMD EPYC).", "r²SCAN+rVV10 relaxation in VASP, 2 runs (48 atoms): 1,162 to 1,525 s each on 32 vCPUs (Intel Xeon).", "PBEsol permittivity and Born charges by perturbation theory in VASP, 2 runs (48 atoms): 1,438 to 1,612 s each on 32 vCPUs (AMD EPYC).", "r²SCAN+rVV10 forces on displaced atoms in VASP, 2 runs (48 atoms): 1,109 to 1,257 s each on 32 vCPUs (AMD EPYC, Intel Xeon).", "r²SCAN+rVV10 forces on a crystal that slides across the grid in VASP, 4 runs (24 to 48 atoms): 154 to 2,177 s each on 16 vCPUs (Intel Xeon).", "r²SCAN+rVV10 relaxation under constant forces in VASP (48 atoms): 809 s on 32 vCPUs (AMD EPYC).", "r²SCAN+rVV10 levels on a fine mesh in VASP (48 atoms): 1,635 s on 32 vCPUs (AMD EPYC).", "PBEsol relaxation under constant forces in VASP (48 atoms): 197 s on 32 vCPUs (Intel Xeon).", "PBEsol levels on a fine mesh in VASP, 2 runs (48 atoms): 625 to 825 s each on 32 vCPUs (AMD EPYC).", "LDA relaxation in VASP (48 atoms): 469 s on 32 vCPUs (AMD EPYC).", "LDA forces on displaced atoms in VASP, 2 runs (48 atoms): 307 to 1,393 s each on 32 vCPUs (AMD EPYC).", "LDA permittivity and Born charges by perturbation theory in VASP (48 atoms): 2,484 s on 32 vCPUs (Intel Xeon).", "LDA relaxation under constant forces in VASP (48 atoms): 216 s on 32 vCPUs (Intel Xeon).", "LDA levels on a fine mesh in VASP (48 atoms): 1,201 s on 32 vCPUs (AMD EPYC).", "HSE06 single point in VASP, 3 runs (24 to 48 atoms): 485 to 1,326 s each on 32 vCPUs (AMD EPYC, Intel Xeon).", "dielectric-dependent hybrid single point in VASP (48 atoms): 1,563 s on 32 vCPUs (AMD EPYC).", "PBEsol relaxation in VASP, 4 runs (24 atoms): 164 to 215 s each on 16 vCPUs (AMD EPYC, Intel Xeon).", "PBEsol forces on displaced atoms in VASP, 2 runs (24 atoms): 558 to 584 s each on 16 vCPUs (AMD EPYC).", "r²SCAN+rVV10 relaxation in VASP, 4 runs (24 atoms): 640 to 1,412 s each on 16 vCPUs (AMD EPYC, Intel Xeon).", "PBEsol permittivity and Born charges by perturbation theory in VASP, 2 runs (24 atoms): 895 to 937 s each on 16 vCPUs (AMD EPYC).", "r²SCAN+rVV10 forces on displaced atoms in VASP, 3 runs (24 atoms): 676 to 924 s each on 16 vCPUs (AMD EPYC).", "LDA relaxation in VASP, 2 runs (24 atoms): 190 to 311 s each on 16 vCPUs (AMD EPYC, Intel Xeon).", "LDA forces on displaced atoms in VASP, 2 runs (24 atoms): 302 to 407 s each on 16 vCPUs (AMD EPYC).", "PBEsol levels on a fine mesh in VASP, 2 runs (24 atoms): 126 to 258 s each on 16 vCPUs (AMD EPYC, Intel Xeon)."]}